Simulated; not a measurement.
{"formula": "LaAg2GaSn", "space_group": "P4/nmm", "property": "relaxed structure and formation energy", "method": {"name": "r²SCAN", "program": "dft", "known_error": "On alloys and other crystals with few anions or none in our tests, it missed measured formation enthalpies by 0.05 eV per atom and volumes by 1.5% on average. Its competing phases and elements may have used any of our builds. Put on one zero, their energies agreed within 0.13 meV per atom in nine of ten, but about one magnetic run in fifty ended in another state."}, "notes": ["A learned potential took the relaxation's first steps, and DFT finished it. No distortion of lower symmetry was looked for, except any that an order of spins or orbitals brings, so the crystal may be unstable against one.", "The values with spin–orbit coupling rest on a further run, with no atom moved. All the others leave it out.", "The hull is built from a list of measured and predicted phases of these elements, in the same method. Most of those were relaxed by a learned potential and then loosely by DFT, which in a few left the potential's cell as it was.", "In our tests the cohesive energies of 22 transition metals missed by 0.4 eV per atom on average, and a compound carries its elements' errors in proportion.", "The states at the Fermi level are averaged over about 0.1 eV.", "A label such as Ag1 counts that element's sites, in the structure's order.", "The formation energy is relative to double hcp La, fcc Ag, α-Ga and grey Sn.", "Our list of phases has no other structure of this formula, so none was compared.", "r²SCAN puts grey tin, the reference for Sn, about 0.1 eV per atom too far below white tin, the metal (against the real difference in Mehl et al., arXiv:2010.07168). So a metal's formation energy can be about 0.1 eV too high for each Sn atom, as our fit to measured intermetallics also finds, with a wide scatter. That changes its energy above the hull only where elemental Sn is a competing phase."], "structure": {"origin_choice": 2, "cell": {"a": 4.546, "c": 11.064}, "sites": [["La", "2c", 0.25, 0.25, 0.2614], ["Ag", "2a", 0.75, 0.25, 0], ["Ag", "2c", 0.25, 0.25, 0.6147], ["Ga", "2b", 0.75, 0.25, 0.5], ["Sn", "2c", 0.25, 0.25, 0.8556]], "relaxed_in": "r²SCAN", "before_relaxation": {"source": "a calculated one from the Open Quantum Materials Database", "space_group": "P4/nmm", "origin_choice": 2, "cell": {"a": 4.579, "c": 11.119}, "sites": [["La", "2c", 0.25, 0.25, 0.2593], ["Ag", "2a", 0.75, 0.25, 0], ["Ag", "2c", 0.25, 0.25, 0.6149], ["Ga", "2b", 0.75, 0.25, 0.5], ["Sn", "2c", 0.25, 0.25, 0.8557]]}}, "values": {"formation_energy_eV_per_atom": -0.457, "energy_above_hull_meV_per_atom": 49, "cohesive_energy_eV_per_atom": 3.61, "band_gap_eV": 0.0, "states_at_fermi_level_per_eV_per_atom": 0.37, "unenhanced_sommerfeld_coefficient_mJ_per_K2_per_mol_of_atoms": 0.88, "density_g_per_cm3": 7.89, "volume_Å3_per_atom": 22.86, "magnetic_order": "none", "formation_energy_with_spin_orbit_eV_per_atom": -0.459, "band_gap_with_spin_orbit_eV": 0.0, "states_at_fermi_level_with_spin_orbit_per_eV_per_atom": 0.37, "dimensions_of_bonding": 3, "is_polar": false, "nearest_neighbours_Å": {"Ag–Ga": 2.6, "Ag–Sn": 2.66, "La–Sn": 3.47}, "neighbours": {"La": "4 Sn at 3.47 Å, 4 Ga at 3.48 Å and 8 Ag (4 at 3.49 and 4 at 3.68 Å)", "Ag1": "4 Sn at 2.78 Å, 4 Ag at 3.21 Å and 4 La at 3.68 Å", "Ag2": "4 Ga at 2.60 Å, 1 Sn at 2.66 Å and 4 La at 3.49 Å", "Ga": "4 Ag at 2.60 Å, 4 Ga at 3.21 Å and 4 La at 3.48 Å", "Sn": "5 Ag (1 at 2.66 and 4 at 2.78 Å) and 4 La at 3.47 Å"}, "lowest_mixture_of_other_formulas": [{"formula": "La3Ag4Sn4", "space_group": "Immm", "share_of_atoms": 0.367, "formation_energy_eV_per_atom": -0.645, "structure_is_from": "the Materials Project"}, {"formula": "LaAgGa3", "space_group": "I-4m2", "share_of_atoms": 0.333, "formation_energy_eV_per_atom": -0.572, "structure_is_by_analogy": true}, {"formula": "LaAg2Sn2", "space_group": "I4/mmm", "share_of_atoms": 0.167, "formation_energy_eV_per_atom": -0.475, "structure_is_by_analogy": true}, {"formula": "Ag", "share_of_atoms": 0.133}], "energy_above_that_mixture_meV_per_atom": 49}, "notes_on_the_results": {"notes": ["No lower state came from starting with parallel or opposed spins."]}, "run_times": {"relaxation_and_ground_state": ["The learned potential PET-MAD, first guess at the structure, which DFT may not use (10 atoms): 17 s on 4 vCPUs (AMD EPYC).", "r²SCAN single point, 7 runs (10 atoms): from 11 s (144 k-points, light settings) to 24 s (144 k-points, spin-polarised, light settings) on 4 vCPUs (AMD EPYC), summing to 2.0 min.", "r²SCAN single point, 4 runs (20 atoms, 72 k-points, spin-polarised, light settings): 10 to 21 s each on 16 vCPUs (AMD EPYC), summing to 59 s.", "r²SCAN relaxation (10 atoms, 192 k-points, 5 steps): 10 s on 16 vCPUs (AMD EPYC).", "r²SCAN single point with band energies (10 atoms, 196 k-points, bands at 121 k-points): 12 s on 16 vCPUs (AMD EPYC).", "r²SCAN single point with density of states (10 atoms, 147 k-points, 1,176-point k-mesh for the density of states): 10 s on 16 vCPUs (AMD EPYC).", "r²SCAN+SOC single point with density of states (10 atoms, 147 k-points, 1,176-point k-mesh for the density of states): 31 s on 16 vCPUs (AMD EPYC).", "Together these used 42 vCPU-minutes."]}}